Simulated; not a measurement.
{"formula": "Rb2KV2F7", "space_group": "I4/mmm", "property": "orbital make-up of the electronic states", "method": {"name": "r²SCAN+U (U = 1 eV on V), with Löwdin's projections of the states", "program": "our DFT code", "known_error": "In our tests on eleven compounds of Cr to Ni, VASP's U, which acts on other orbitals than our DFT code's, gave the d states 1 to 9 points more of the valence edge, in one made the lowest empty state another band's, and moved the d states' centre up by up to 0.4 eV and the anion's p down by up to 0.6 in the five where those were compared, while another choice of orbitals often changes a share by 10 to 60% of itself."}, "notes": ["Our DFT code projects the states on free atoms' orbitals, made orthogonal by Löwdin's method, and our own script averages over energy, so counts and shares are approximate.", "A shell's centre is the mean energy of the middle 80% of its filled states, over all its element's atoms, and its marks are the means around their 10% and 90% points. Its count includes its share of the bonds, so a formally empty shell has one too.", "What a shell has below the lowest energy that is counted, as in the 2s bands of N, O and F, is left out, so its count can be short.", "Energies are from the valence-band top, and states are counted down to −12 eV, or −17 for Rb 4p and K 3p. A shell may have gaps between its marks, so its centre is a mean and needn't be a level. Weight in a distant band can pull a mark far out, and the centre too.", "The U lowers the filled states of the shell that it acts on and raises the empty ones, so these figures depend on its size.", "The shares of the highest filled and the lowest empty state are means over any states that are degenerate with them. Those within 0.3 eV can differ, since a flatter band nearby can outweigh that state.", "These states are calculated without spin–orbit coupling, which would split Rb 4p.", "The remaining notes are on the crystal's structure and ground state.", "In our tests on five chlorides and bromides, the gap in r²SCAN with a U was up to 1.5 eV too narrow. We have tested no fluoride, whose gap may be several eV too narrow.", "r²SCAN+U can choose the wrong magnetic order, or give one to a crystal that really has none."], "caution": "Some of these results are doubtful; see the notes after them.", "structure": {"cell": {"a": 4.159, "c": 22.058}, "sites": [["Rb", "4e", 0, 0, 0.1846], ["K", "2a", 0, 0, 0], ["V", "4e", 0, 0, 0.406], ["F", "2b", 0, 0, 0.5], ["F", "4e", 0, 0, 0.3115], ["F", "8g", 0, 0.5, 0.0918]], "relaxed_in": "r²SCAN+U (U = 1 eV on V)", "starting_structure": "a calculated one from the Alexandria database"}, "values": {"filled_shells": {"Rb 4p": {"electrons_per_atom": 6.0, "centre_eV": -11.74, "lower_mark_eV": -11.9, "upper_mark_eV": -11.5}, "K 3p": {"electrons_per_atom": 6.0, "centre_eV": -14.36, "lower_mark_eV": -14.4, "upper_mark_eV": -14.3}, "V 3d": {"electrons_per_atom": 3.4, "centre_eV": -0.81, "lower_mark_eV": -6.5, "upper_mark_eV": 0.0}, "F 2p": {"electrons_per_atom": 5.7, "centre_eV": -5.94, "lower_mark_eV": -7.1, "upper_mark_eV": -5.1}}, "shares_within_0.3_eV_of_the_valence_band_top_percent": {"V 3d": 91, "F 2p": 8, "the rest": 1}, "shares_within_0.3_eV_of_the_conduction_band_bottom_percent": {"F 2p": 2, "the rest": 98}, "shares_of_the_highest_filled_state_percent": {"V 3d": 90, "F 2p": 9}, "shares_of_the_lowest_empty_state_percent": {"the rest": 99}}, "ground_state": {"method": "r²SCAN+U", "program": "our DFT code", "energy_above_hull_meV_per_atom": 2, "magnetic_order": "antiferromagnetic"}, "notes_on_the_results": {"notes": ["The highest energy at which Rb 4p holds most of the states is −11.52 eV, and the next band begins 3.55 eV above that. The highest energy at which K 3p holds most of the states is −14.27 eV, and the next band begins 2.20 eV above that.", "The rest of the states lies in shells that aren't named, such as most elements' outer s, or in no orbital, as between the atoms. At the conduction-band bottom it is so large that the named shells are a poor description. Most metals' empty p shells aren't projected on, so their neighbours' counts and shares take in part of that weight."]}, "run_times": {"this_property": ["Our DFT code, r²SCAN+U single point with density of states (24 atoms, 5×5×5 k-mesh, 10×10×10 k-mesh for the density of states, spin-polarised): 4.7 min on 16 vCPUs (Intel Xeon)."]}}